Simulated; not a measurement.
{"formula": "HfO2", "space_group": "P2_1/c", "property": "point defect", "of": {"defect": "interstitial Cu"}, "method": {"name": "r²SCAN supercell at one k-point, searched from several starting structures in PBEsol, relaxed in VASP, given its energies by single points in our DFT code, corrected for its size, and set against HSE06's band edges, with VASP's changes of energy in a larger supercell of 144 atoms", "program": "VASP 6.6.1 for the supercells' structures, with our DFT code for their energies, our DFT code for the band edges and the permittivity, and pydefect 0.10.1 for the correction", "known_error": "This sort of defect wasn't checked systematically, but donors' levels deeper than 0.1 eV were 0.4 eV from measured ones on average, and anion vacancies' 0.6 eV; formation energies were 0.5 eV off for Schottky and Frenkel pairs, nearly all in halides, and a like calculation of neutral oxygen vacancies was 0.8 eV off; those tests had no larger supercell. All those tests but the oxygen vacancies' had VASP's energies for the supercells, and not our DFT code's. The cells weren't relaxed again in our DFT code, which would usually change the energies only slightly. A capture's relaxation and emission peak are more sensitive to that."}, "notes": ["Charges from +3 to −1 were calculated, in a supercell of 72 atoms whose images lie 9.5 Å apart. There, at one mean-value k-point, away from Γ, VASP relaxed 24 defect structures with PBEsol, and then, with r²SCAN, the best at each charge that the defect held. A relaxation stops, often at its first step in the second functional, once it is predicted to gain under 4 meV more in the first or 8 meV in the second, and that gain is counted. One that runs out of steps may have up to 50 meV left. The size correction (after Kumagai and Oba) uses a static permittivity of 15 to 20 by axis.", "Where Cu has a partly filled d or f shell, its levels are less sure, since r²SCAN misplaces such a shell.", "The remaining notes are on the crystal's structure and ground state.", "The gap in r²SCAN is typically 20 to 30% too narrow, by our tests."], "values": {"host_band_gap_eV": 5.69, "stable_charges": [3, 2, 1, -1], "further_charges_may_be_stable": true, "transition_levels": [{"charges": "+3/+2", "above_valence_band_eV": 1.02, "below_conduction_band_eV": 4.67}, {"charges": "+2/+1", "above_valence_band_eV": 2.38, "below_conduction_band_eV": 3.31}, {"charges": "+1/-1", "above_valence_band_eV": 4.7, "below_conduction_band_eV": 0.99}], "formation_energy_with_fermi_level_at_valence_band_top_eV": {"+3": -3.6, "+2": -2.58, "+1": -0.2, "0": 4.63, "-1": 9.19}, "formation_energy_with_fermi_level_in_mid_gap_eV": 2.64, "growth_for_these_energies": {"favours_the_defect": "most", "chemical_potentials_from_elements_at_0_K_eV": {"Cu": 0.0}, "in_equilibrium_with": ["elemental Cu"]}, "unpaired_electrons": {"+3": 0, "+2": 1, "+1": 0, "-1": 0}, "capture_of_a_carrier": {"charge_before": 2, "captures": "electron", "zero_phonon_line_eV": 3.31, "relaxation_energy_eV": null, "mean_phonon_energy_meV": null, "huang_rhys_factor": null, "classical_barrier_to_nonradiative_capture_eV": null, "emission_peak_if_radiative_eV": null, "emission_width_at_300_K_eV": null}}, "structure": {"cell": {"a": 5.115, "b": 5.181, "c": 5.296, "beta": 99.48}, "sites": [["Hf", "4e", 0.2238, 0.0419, 0.2918], ["O", "4e", 0.0519, 0.7424, 0.5216], ["O", "4e", 0.4302, 0.1667, 0.6556]], "relaxed_in": "r²SCAN", "starting_structure": "a measured one from the Crystallography Open Database"}, "ground_state": {"method": "r²SCAN", "program": "our DFT code", "energy_above_hull_meV_per_atom": 0, "magnetic_order": "none"}, "notes_on_the_results": {"notes": ["Aligned by the mean electrostatic potential, HSE06's valence-band top lies 0.69 eV below r²SCAN's, and its conduction-band bottom 0.45 eV above r²SCAN's, whose gap is 4.55 eV with the supercell's settings. These values leave out spin–orbit coupling, which hardly changes the ground state's gap. Unless it is said below, a deep level stays put while those edges move, so its depth changes by that edge's shift.", "The formation energies and levels are from single points in our DFT code with r²SCAN, at the same k-point, on the structures that VASP relaxed: the perfect cell's and the defect's at charges of +3, +2, +1, 0 and −1. The elements' energies are our DFT code's too, as the chemical potentials are. The structures, the spins, the orbitals that decide which states count, the changes in the larger supercell and the relaxation that follows a capture are VASP's. So are r²SCAN's own gap and band edges above.", "With r²SCAN, VASP also relaxed the states that are stable or nearly so in a larger supercell, of 144 atoms whose images lie 12.4 Å apart, and corrected them likewise. That changed their energies by +0.03 eV at +3, −0.01 eV at +2, −0.01 eV at +1, 0.00 eV at 0 and +0.05 eV at −1. The results include those changes, while the structures, the relaxation that follows a capture and any other state's energy are the first cell's. Counting from the valence-band top, the first cell alone gave (+3/+2) at 1.06 eV; (+2/+1) at 2.37 eV; (+1/−1) at 4.67 eV.", "The level (+1/−1) takes more than one electron at once (negative U), and there the charge 0 lies 0.13 eV higher.", "At a charge of +1, it has 3 O at 1.89 to 1.98 Å. At a charge of +2, with one unpaired electron and 55% of the atoms' spin on one Cu, it has 4 O at 1.92 Å. At a charge of +3, it has 4 O at 1.83 Å. At a charge of −1, it has 3 O at 1.95 to 2.37 Å.", "At a charge of +2 the defect can capture an electron from the conduction-band bottom, which frees 3.31 eV. The energy that the atoms then give to phonons is too sensitive to the small forces that were left on the initial structure, so it isn't given, and nor is what follows from it. Any error in HSE06's gap passes into these energies.", "With the Fermi level less than 1.29 eV above the valence-band top its energy is below zero, so it would form until it had pushed the Fermi level back.", "No charge more positive than +3 was calculated, though it may reach one, so a level may be missing, and the formation energy too high. Each charge's spin was chosen in PBEsol, at a k-point that splits degenerate levels, so a higher one may be the true one. Only its likeliest places were calculated, so a lower one may have been missed. Only the nearest neighbours are listed, so longer bonds may be left out. HSE06 often makes so wide a gap too narrow, by a few tenths of an eV or, in the widest, by over 2 eV, so levels may lie further from one edge or both than is given, and one just inside the true gap may be missed. The edges' error also passes into the formation energies of charged states, and of those with a shallow or localised carrier."]}, "run_times": {"this_property": ["Our DFT code, r²SCAN single point, 7 runs: from 15 s (12 atoms, 72 k-points) to 93 s (73 atoms, 1 k-point, spin-polarised) on 4 vCPUs (Intel Xeon), summing to 7.2 min.", "Our DFT code, HSE06 single point with band energies (12 atoms, 40 k-points, bands at 5 k-points): 63 s on 16 vCPUs (Intel Xeon).", "Our DFT code, r²SCAN single point with band energies (12 atoms, 126 k-points, bands at 4 k-points): 15 s on 4 vCPUs (Intel Xeon).", "Our DFT code, r²SCAN DFPT Γ-point phonons, permittivity and Born charges with their ground state (12 atoms, 72 k-points, further k-points of its own for the field's response): 29 s on 16 vCPUs (Intel Xeon).", "pydefect, finite-size charge corrections, 31 runs: 2 to 3 s each on 4 vCPUs, summing to 66 s.", "Its runs, timed or not, include those on the perfect crystal, and any on an element, but not those behind its hull of competing phases."]}}